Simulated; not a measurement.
{"material": "amorphous SiO₂/largely crystalline HfO₂ with an oxide layer of 75% Lu and 25% V", "family": "dipole layers between amorphous silica and largely crystalline hafnia", "design": {"dopant": "Lu", "codopant": "V", "share": 25}, "added_cations_1e14_per_cm2": {"Lu": 5.44, "V": 1.81}, "method": "Learned potentials made this structure. NEP89 quenched the two films, and PET-MAD relaxed them, and then, with every mass set to 25 u, melted the middle of the stack at 5000 K, held it at 3200 K for 4.5 ps, cooled it to 1400 K in 9 ps and then to 100 K, and relaxed it. r²SCAN at 500 eV (PAW, Γ point, dipole correction) then relaxed it for up to 12 steps, towards 0.12 eV/Å. Atoms tagged 0 stayed where the potentials put them, and those tagged 2 moved as one body. The undoped stacks' and crystalline oxides' values were calculated beforehand in the DFT code, with the same PAW files. A threshold shift is the vacuum step of a blank, which is the same stack with a layer of HfO₂, less this stack's.", "check_against_measurements": "This method missed its check: for six elements, differences between mean shifts were 0.32 V off, where 0.25 was allowed and predicting no change gives 0.44. That supports a large change's direction, and not its size. The other quantities are unchecked. No measured shift was compared for Lu. No measured shift was compared for V.", "limits": "There is no silicon channel, gate metal or fixed charge, and the layer was put at the interface by hand. The potentials have no explicit long-range electrostatics. PET-MAD's energies favour large dipoles more than r²SCAN's do, so it probably exaggerates differences between layers. The slab's free faces can set its gap. The melt's height is fixed by an assumed volume for each oxide, which the added thickness mostly repeats.", "note": "This is one small glass. Its step scatters from glass to glass by 0.6 to 1.2 V, depending on the layer, so only the mean of many is a prediction. A state's shares are as the DFT code divides it among the atoms, and another division would give other shares.", "zero_of_the_shifts": "The blank only adds HfO₂ to HfO₂, which should shift nothing, yet its vacuum step lies 0.26 ± 0.05 V from that of the stack with no layer, for an unknown cause. So the zero of these shifts is unsure by about that much, and those from the blank were mostly more negative than the measured ones. This layer's mean shift is negative from the blank and positive from the stack with no layer, so the calculation doesn't show which way it moves a threshold.", "threshold_shift_of_all_cells_V": {"mean": -0.107, "standard_error": 0.081, "cells": 127, "mean_from_the_stack_with_no_layer": 0.166}, "r2SCAN": {"vacuum_step_hafnia_less_silica_eV": -0.766, "slab_gap_eV": 2.19, "highest_filled_state_shares": {"O": 0.92, "Si": 0.0, "Hf": 0.06, "V": 0.0, "Lu": 0.02}, "lowest_empty_state_shares": {"O": 0.29, "Si": 0.0, "Hf": 0.04, "V": 0.66, "Lu": 0.01}, "threshold_shift_V": -0.616, "largest_force_left_eV_per_angstrom": 0.119, "dopants": {"Lu": {"effective_coordination_number": 4.94, "oxygen_bond_angstrom": 2.176, "share_of_its_oxygens_on_Si": 0.41, "share_of_its_oxygens_on_Hf": 0.52}, "V": {"effective_coordination_number": 3.83, "oxygen_bond_angstrom": 1.707, "share_of_its_oxygens_on_Si": 0.25, "share_of_its_oxygens_on_Hf": 0.5}}, "Si_O_Si_bridges": 41, "oxygens_on_one_Si": 14, "O_O_bonds": 0}, "structure_from_the_learned_potentials": {"cell_angstrom": [10.5, 10.5, 29.0], "elements": "O O O O O O O O Si O Si O O O Si O Si O O Si O Si O O Si Si Si O O O Si O O O Si O Si O O O Si O O O O O O O O Si Si Si Si O Si O O O O Si O O Si O Si O Si O O O Si Si Hf O O Hf Hf O O O O Hf O O O O O Hf O Hf O O O O Hf O O Hf O Hf O Hf O O O O O O Hf O O O O Hf Hf Hf O Hf O O Hf O O O Hf O Hf O O O Hf Hf O O Hf O Hf O O O Hf O Hf O V O O O O Lu O O V O O O O O O O Lu Lu O Lu Lu Lu", "tags": "0010101011011011001010000001111001010101011010001010001011110011101010112121222212122121111211212112121222112222121121221121221221221121111212111111111111111111111111", "positions_angstrom": [[5.346, 7.885, 5.374], [6.791, 5.822, 5.774], [6.133, 8.518, 10.003], [0.037, 2.566, 6.59], [6.773, 5.173, 12.462], [3.437, 4.273, 8.008], [8.83, 6.365, 13.58], [1.665, 0.792, 5.621], [1.615, 6.848, 15.118], [8.057, 1.8, 10.207], [1.586, 2.216, 6.384], [7.383, 4.724, 9.934], [10.092, 0.951, 8.691], [2.336, 8.826, 7.12], [8.57, 0.698, 9.093], [1.871, 3.097, 9.979], [7.77, 0.373, 6.222], [4.191, 5.452, 5.75], [10.369, 1.602, 11.645], [1.474, 7.513, 7.596], [5.653, 3.241, 11.433], [8.383, 5.905, 6.044], [7.542, 0.557, 7.818], [5.347, 9.317, 7.57], [9.937, 8.491, 5.834], [5.214, 8.133, 8.685], [2.143, 9.734, 5.759], [9.42, 7.532, 9.85], [6.428, 9.241, 12.649], [5.67, 0.529, 10.823], [9.749, 8.914, 10.677], [5.153, 6.782, 7.769], [8.458, 3.424, 7.909], [0.391, 6.352, 11.57], [2.932, 2.97, 8.824], [8.332, 3.285, 12.128], [5.375, 6.476, 6.172], [4.111, 9.1, 11.826], [8.534, 5.994, 7.669], [3.626, 1.693, 12.043], [9.028, 3.075, 6.411], [4.019, 3.479, 14.398], [9.964, 4.947, 9.512], [8.937, 9.77, 5.923], [2.117, 5.313, 15.15], [9.098, 7.178, 5.297], [3.725, 9.862, 5.318], [1.899, 6.135, 6.817], [8.621, 9.895, 10.105], [8.52, 4.809, 8.779], [5.572, 9.46, 11.231], [2.922, 4.879, 6.578], [5.168, 9.394, 5.941], [10.449, 7.977, 7.288], [7.049, 0.002, 13.546], [0.84, 8.941, 5.055], [3.745, 8.053, 9.364], [10.301, 4.032, 15.977], [9.484, 8.494, 12.243], [0.014, 6.369, 9.976], [6.382, 10.398, 5.508], [2.355, 1.893, 7.77], [4.784, 1.888, 10.93], [4.264, 2.226, 9.447], [8.808, 1.786, 11.689], [8.192, 1.866, 5.714], [7.121, 4.007, 11.364], [2.261, 3.598, 5.786], [1.363, 6.918, 9.184], [8.988, 4.465, 5.559], [10.074, 7.111, 12.843], [7.391, 5.68, 13.959], [3.924, 2.55, 23.52], [1.386, 7.972, 20.323], [2.634, 4.304, 23.89], [3.537, 9.762, 16.416], [1.258, 4.302, 22.42], [0.136, 9.553, 22.124], [7.916, 6.046, 21.93], [7.91, 9.548, 21.929], [6.948, 2.839, 18.11], [3.92, 9.55, 23.521], [6.691, 4.236, 20.31], [5.389, 6.052, 22.122], [5.074, 7.801, 23.941], [7.624, 9.672, 14.866], [2.662, 9.551, 21.938], [8.368, 3.438, 16.616], [6.336, 6.053, 18.432], [2.663, 2.799, 19.816], [4.319, 4.087, 17.012], [7.88, 7.799, 23.882], [6.897, 0.814, 20.206], [1.96, 2.589, 17.936], [1.257, 7.804, 22.422], [9.072, 7.733, 19.511], [2.629, 0.801, 23.892], [5.412, 7.889, 18.542], [3.622, 7.507, 19.128], [3.926, 6.05, 23.518], [1.272, 5.27, 17.914], [6.509, 4.302, 22.415], [5.038, 8.484, 16.683], [10.321, 7.803, 23.945], [5.076, 4.301, 23.943], [2.632, 7.804, 23.894], [3.751, 4.613, 19.739], [9.172, 4.375, 20.049], [9.169, 9.55, 23.513], [2.666, 6.054, 21.937], [0.138, 2.553, 22.124], [5.385, 9.553, 22.125], [2.071, 9.846, 17.862], [9.17, 2.552, 23.514], [3.967, 1.476, 14.035], [2.67, 9.387, 19.759], [5.072, 0.802, 23.945], [5.686, 0.92, 18.467], [7.879, 0.804, 23.878], [10.319, 0.802, 23.942], [8.271, 9.513, 19.883], [7.601, 4.516, 15.046], [7.882, 4.304, 23.891], [7.984, 1.543, 15.94], [6.502, 0.803, 22.413], [7.912, 2.56, 21.93], [2.677, 3.563, 16.135], [0.141, 6.054, 22.129], [10.323, 4.3, 23.944], [4.806, 0.777, 16.701], [1.255, 0.802, 22.42], [9.17, 6.05, 23.516], [8.856, 5.36, 17.654], [1.79, 0.812, 20.13], [6.504, 7.802, 22.412], [9.472, 0.616, 19.746], [5.35, 4.231, 18.695], [9.784, 10.235, 16.692], [4.579, 2.283, 19.298], [2.664, 2.549, 21.938], [8.074, 5.976, 19.751], [5.386, 2.553, 22.125], [8.354, 2.6, 19.803], [6.63, 8.016, 20.222], [8.193, 10.427, 16.36], [3.569, 6.614, 12.581], [2.492, 1.684, 15.407], [5.979, 6.459, 14.282], [4.63, 9.843, 19.14], [2.148, 6.035, 19.765], [8.233, 0.697, 12.735], [0.283, 6.945, 16.118], [10.444, 5.442, 16.939], [2.816, 7.871, 15.403], [3.756, 9.996, 14.434], [9.486, 2.53, 18.048], [5.936, 1.097, 13.873], [1.331, 4.155, 20.391], [0.873, 7.361, 13.745], [7.355, 9.96, 17.909], [0.517, 0.981, 18.197], [2.588, 7.862, 11.014], [0.834, 9.354, 10.586], [1.065, 1.129, 10.11], [4.65, 4.952, 13.136], [4.523, 8.082, 13.878]]}, "structure_after_r2SCAN": {"cell_angstrom": [10.5, 10.5, 29.0], "elements": "O O O O O O O O Si O Si O O O Si O Si O O Si O Si O O Si Si Si O O O Si O O O Si O Si O O O Si O O O O O O O O Si Si Si Si O Si O O O O Si O O Si O Si O Si O O O Si Si Hf O O Hf Hf O O O O Hf O O O O O Hf O Hf O O O O Hf O O Hf O Hf O Hf O O O O O O Hf O O O O Hf Hf Hf O Hf O O Hf O O O Hf O Hf O O O Hf Hf O O Hf O Hf O O O Hf O Hf O V O O O O Lu O O V O O O O O O O Lu Lu O Lu Lu Lu", "tags": "0010101011011011001010000001111001010101011010001010001011110011101010112121222212122121111211212112121222112222121121221121221221221121111212111111111111111111111111", "positions_angstrom": [[5.346, 7.885, 5.374], [6.791, 5.822, 5.774], [6.116, 8.555, 10.004], [0.037, 2.566, 6.59], [6.749, 5.393, 12.317], [3.437, 4.273, 8.008], [8.812, 6.513, 13.551], [1.665, 0.792, 5.621], [1.436, 7.281, 15.091], [8.088, 1.889, 10.164], [1.586, 2.216, 6.384], [7.341, 4.791, 9.873], [10.102, 0.982, 8.69], [2.336, 8.826, 7.12], [8.57, 0.758, 9.074], [1.848, 3.151, 9.946], [7.77, 0.373, 6.222], [4.191, 5.452, 5.75], [10.391, 1.785, 11.61], [1.474, 7.513, 7.596], [5.66, 3.343, 11.392], [8.383, 5.905, 6.044], [7.542, 0.557, 7.818], [5.347, 9.317, 7.57], [9.937, 8.491, 5.834], [5.214, 8.133, 8.685], [2.143, 9.734, 5.759], [9.414, 7.571, 9.782], [6.435, 9.378, 12.609], [5.704, 0.615, 10.773], [9.698, 8.967, 10.594], [5.153, 6.782, 7.769], [8.458, 3.424, 7.909], [0.334, 6.429, 11.566], [2.932, 2.97, 8.824], [8.315, 3.432, 12.08], [5.375, 6.476, 6.172], [4.091, 9.246, 11.777], [8.534, 5.994, 7.669], [3.686, 1.815, 12.074], [9.028, 3.075, 6.411], [3.765, 3.79, 14.234], [9.95, 4.972, 9.534], [8.937, 9.77, 5.923], [1.88, 5.734, 15.251], [9.098, 7.178, 5.297], [3.725, 9.862, 5.318], [1.899, 6.135, 6.817], [8.567, 9.94, 10.041], [8.52, 4.809, 8.779], [5.566, 9.551, 11.202], [2.922, 4.879, 6.578], [5.168, 9.394, 5.941], [10.449, 7.977, 7.288], [7.083, 0.149, 13.443], [0.84, 8.941, 5.055], [3.739, 8.043, 9.358], [10.136, 4.439, 15.817], [9.373, 8.589, 12.144], [0.002, 6.408, 9.965], [6.382, 10.398, 5.508], [2.355, 1.893, 7.77], [4.808, 1.963, 10.941], [4.254, 2.255, 9.458], [8.827, 1.942, 11.641], [8.192, 1.866, 5.714], [7.089, 4.137, 11.328], [2.261, 3.598, 5.786], [1.36, 6.94, 9.184], [8.988, 4.465, 5.559], [10.027, 7.266, 12.782], [7.32, 5.917, 13.819], [3.779, 3.113, 23.311], [1.271, 8.528, 20.112], [2.49, 4.866, 23.681], [3.342, 10.328, 16.294], [1.113, 4.865, 22.212], [-0.009, 10.115, 21.915], [7.771, 6.608, 21.721], [7.765, 10.11, 21.72], [6.808, 3.366, 17.9], [3.775, 10.113, 23.312], [6.542, 4.78, 20.086], [5.244, 6.614, 21.914], [4.93, 8.363, 23.732], [7.658, 9.882, 14.795], [2.517, 10.113, 21.729], [8.266, 3.784, 16.43], [6.18, 6.614, 18.203], [2.548, 3.352, 19.628], [4.156, 4.557, 16.792], [7.735, 8.362, 23.673], [6.715, 1.364, 19.95], [1.777, 3.119, 17.773], [1.112, 8.366, 22.213], [8.92, 8.224, 19.345], [2.484, 1.363, 23.683], [5.336, 8.476, 18.255], [3.561, 8.086, 18.934], [3.781, 6.613, 23.309], [0.931, 5.845, 17.88], [6.364, 4.864, 22.206], [4.891, 8.946, 16.34], [10.176, 8.366, 23.736], [4.931, 4.864, 23.734], [2.487, 8.366, 23.685], [3.651, 5.15, 19.521], [9.03, 4.891, 19.852], [9.024, 10.113, 23.304], [2.521, 6.617, 21.728], [-0.007, 3.115, 21.915], [5.24, 10.115, 21.916], [1.86, 10.341, 17.718], [9.026, 3.114, 23.305], [4.081, 1.757, 14.098], [2.563, 9.92, 19.564], [4.927, 1.364, 23.736], [5.598, 1.499, 18.166], [7.734, 1.366, 23.669], [10.174, 1.364, 23.733], [8.114, 9.997, 19.694], [7.401, 4.688, 14.837], [7.737, 4.866, 23.682], [7.836, 1.822, 15.902], [6.357, 1.365, 22.204], [7.768, 3.122, 21.721], [2.539, 3.904, 15.987], [-0.004, 6.616, 21.92], [10.178, 4.862, 23.735], [4.84, 1.274, 16.313], [1.11, 1.365, 22.211], [9.025, 6.612, 23.307], [8.615, 5.776, 17.403], [1.662, 1.362, 19.953], [6.36, 8.365, 22.203], [9.299, 1.126, 19.622], [5.226, 4.788, 18.455], [9.656, 10.58, 16.713], [4.43, 2.799, 19.0], [2.519, 3.111, 21.729], [7.93, 6.468, 19.537], [5.241, 3.115, 21.916], [8.2, 3.114, 19.63], [6.449, 8.606, 20.011], [8.085, 10.709, 16.282], [3.466, 6.856, 12.69], [2.51, 1.867, 15.482], [5.948, 6.738, 14.145], [4.415, 10.435, 18.664], [2.07, 6.604, 19.557], [8.298, 0.817, 12.662], [0.025, 7.424, 15.96], [10.234, 5.892, 16.762], [2.594, 8.318, 15.434], [3.601, 10.331, 14.288], [9.355, 2.99, 17.913], [5.994, 1.274, 13.733], [1.234, 4.718, 20.19], [0.832, 7.665, 13.619], [7.123, 10.264, 17.763], [0.37, 1.454, 18.1], [2.57, 7.985, 11.043], [0.784, 9.411, 10.544], [1.076, 1.172, 10.121], [4.609, 5.227, 13.042], [4.428, 8.389, 14.032]]}, "run_times": ["melt and quench of 2 cells with the learned potential PET-MAD, 64 runs (166 atoms): 2,154 to 5,784 s each on 4 vCPUs (AMD EPYC, Intel Xeon).", "r²SCAN relaxation, 128 runs (166 atoms): 105 to 1,331 s each on 16 vCPUs (AMD EPYC, Intel Xeon).", "HSE06 single point, 4 runs (166 atoms): 448 to 877 s each on 16 vCPUs (AMD EPYC, Intel Xeon)."]}